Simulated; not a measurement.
{"formula": "CaBPO5", "space_group": "P3_121", "property": "Seebeck coefficient against doping and temperature", "of": {"carriers": "electrons"}, "method": {"name": "Boltzmann equation at a constant relaxation time, on r²SCAN's bands with spin–orbit coupling", "program": "The DFT code and BoltzTraP2 26.3.1"}, "notes": ["BoltzTraP2 interpolated the bands from 198 k-points that symmetry leaves distinct, and misses further points near the edges by about 1 meV.", "Each mass is that of one parabolic band with as many electrons and the same conductivity or Seebeck coefficient.", "The values without an axis are for grains of all orientations side by side.", "While one sign of carrier conducts, the coefficient depends on how the relaxation time changes with energy, and not on its length. The second set of values has scattering in proportion to the density of states, which in doped crystals missed measurements by more, nearly always falling short, and sometimes had the wrong sign.", "The highest power factor is sought among the dopings of 10¹⁷ to 10²¹ per cm³ that give the coefficient the carriers' own sign, and leave the Fermi level within 0.5 eV of the gap.", "Doping only moves the Fermi level in the static crystal's bands, which is crude at 10²¹ per cm³. Phonon drag and polarons are left out, and whether the crystal can be so doped or so heated isn't calculated.", "The remaining notes are on the crystal's structure and ground state.", "The gap in r²SCAN is typically 20 to 30% too narrow, by our tests."], "caution": "Some of these results are doubtful; see the notes after them.", "structure": {"cell": {"a": 6.623, "c": 6.723}, "sites": [["Ca", "3a", 0.3982, 0, "1/3"], ["B", "3a", 0.8977, 0, "1/3"], ["P", "3b", 0.4186, 0, "5/6"], ["O", "3b", 0.9521, 0, "5/6"], ["O", "6c", 0.1368, 0.6033, 0.3193], ["O", "6c", 0.158, 0.3502, 0.0403]], "relaxed_in": "r²SCAN", "starting_structure": "a calculated one from the Materials Project"}, "values": {"net_doping_per_cm3": [1e+18, 1e+19, 1e+20, 1e+21], "seebeck_coefficient_microvolt_per_K": {"300 K": [-411, -220, -72, null], "600 K": [-502, -306, -130, null], "900 K": [-555, -358, -172, null]}, "seebeck_coefficient_with_scattering_by_density_of_states_microvolt_per_K": {"300 K": [-361, -176, -46, null], "600 K": [-452, -257, -90, null], "900 K": [-503, -306, -126, null]}, "seebeck_coefficient_by_axis_microvolt_per_K": {"a": {"300 K": [-411, -220, -72, null], "600 K": [-501, -305, -129, null], "900 K": [-554, -357, -171, null]}, "c": {"300 K": [-412, -220, -73, null], "600 K": [-503, -307, -131, null], "900 K": [-556, -359, -174, null]}}, "conductivity_over_relaxation_time_1e18_per_ohm_m_s": {"300 K": [0.052, 0.52, 5.0, null], "600 K": [0.051, 0.5, 4.8, null], "900 K": [0.048, 0.48, 4.7, null]}, "conductivity_over_relaxation_time_by_axis_1e18_per_ohm_m_s": {"a": {"300 K": [0.05, 0.49, 4.7, null], "600 K": [0.048, 0.48, 4.6, null], "900 K": [0.046, 0.45, 4.4, null]}, "c": {"300 K": [0.058, 0.57, 5.5, null], "600 K": [0.056, 0.56, 5.4, null], "900 K": [0.054, 0.54, 5.2, null]}}, "fermi_level_above_the_conduction_band_bottom_eV": {"300 K": [-0.06, 0.01, 0.14, null], "600 K": [-0.17, -0.05, 0.12, null], "900 K": [-0.31, -0.12, 0.1, null]}, "conductivity_mass_in_electron_masses": {"300 K": [0.54, 0.54, 0.57, null], "600 K": [0.56, 0.56, 0.58, null], "900 K": [0.58, 0.58, 0.6, null]}, "seebeck_mass_in_electron_masses": {"300 K": [0.53, 0.53, 0.53, null], "600 K": [0.53, 0.53, 0.54, null], "900 K": [0.54, 0.54, 0.54, null]}, "highest_power_factor_over_relaxation_time_1e10_W_per_m_K2_s": {"300 K": 3.0, "600 K": 8.2, "900 K": 14}, "doping_at_that_power_factor_per_cm3": {"300 K": 3e+19, "600 K": 9e+19, "900 K": 1e+20}, "seebeck_coefficient_at_that_power_factor_microvolt_per_K": {"300 K": -131, "600 K": -135, "900 K": -145}, "gap_of_these_bands_eV": 6.22}, "ground_state": {"method": "r²SCAN", "program": "dft", "energy_above_hull_meV_per_atom": 0, "magnetic_order": "none"}, "notes_on_the_results": {"notes": ["The bands have a gap of 6.22 eV, against a gap of 6.22 eV without spin–orbit coupling.", "Within 0.3 eV of their bottom, the conduction bands have minima at Γ (one valley).", "A null Seebeck coefficient at one doping is where the Fermi level would lie over 0.5 eV beyond the gap, which wasn't calculated."], "on_the_method": {"known_error": "In our only tests with gaps over 1 eV in r²SCAN, on three oxides and TiCoSb, whose gaps reach 2.2 eV, it fell short of all 14 measured coefficients, typically by a third."}}, "run_times": {"this_property": ["r²SCAN+SOC single point with band energies, 3 runs (24 atoms, 48 k-points): from 34 s (bands at 27 k-points) to 1.9 min (bands at 108 k-points) on 16 vCPUs (AMD EPYC), summing to 4.2 min.", "BoltzTraP2, band interpolation and Boltzmann transport (24 atoms, 22 bands, 198 irreducible k-points): 9 s on 4 vCPUs (AMD EPYC).", "BoltzTraP2, band interpolation and search for valleys (24 atoms, 22 bands, 198 irreducible k-points): 3 s on 4 vCPUs (AMD EPYC).", "Together these used 67 vCPU-minutes."]}}